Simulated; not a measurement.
{"formula": "Fe2PtCu", "space_group": "P4/mmm", "property": "magnetocrystalline anisotropy and orbital moments", "method": {"name": "r²SCAN with spin–orbit coupling, in the projected form, by second variation, summed by tetrahedra, without the spins' canting", "program": "dft", "known_error": "On 20 ferromagnetic metals in our tests, given their measured structures and orders, it had the measured easy direction for 16 and the anisotropy constant within a factor of two for 10, but another order can reverse its sign. r²SCAN has no unique form for spins that can tilt. On 60 random magnets with small cells, in the DFT code but with smearing, older PAW data and coarser k-meshes, the spin–orbit part in its multicollinear form, which we trust less, differed from the projected form's by a median of 21%, and had the other sign for 6."}, "notes": ["The anisotropy field is 2K/M, the magnetic hardness is √(K/μ₀M²), and the bound on the energy product is for a coercivity as large as that field.", "With so heavy an element, second variation can be a third off a self-consistent result.", "The anisotropy is for 0 K, and includes the dipolar energy. We haven't tested the orbital moments against measurements.", "The remaining notes are on the crystal's structure and ground state.", "r²SCAN puts the magnetic metals Cr, Fe and Co too low in energy beside many of their compounds, so one that has been made can seem unstable, most of all where that element is among its competing phases.", "r²SCAN can give a metal moments that are too large, or that the real one lacks, and can choose the wrong order."], "structure": {"cell": {"a": 3.651, "c": 3.853}, "sites": [["Fe", "2e", 0, 0.5, 0.5], ["Pt", "1a", 0, 0, 0], ["Cu", "1c", 0.5, 0.5, 0]], "relaxed_in": "r²SCAN", "starting_structure": "a calculated one from the Alexandria database"}, "values": {"anisotropy_constant_MJ_per_m3": 5.36, "anisotropy_energy_meV_per_magnetic_atom": 0.86, "easy_axis": "c", "direction_is_clear_of_the_k_point_error": true, "anisotropy_field_T": 9.2, "magnetic_hardness_parameter": 1.77, "bound_on_the_energy_product_kJ_per_m3": 426, "spin_magnetisation_T": 1.46, "orbital_moments_μB": {"spins along c": {"Fe": 0.069, "Pt": 0.09, "Cu": 0.004}, "spins along a": {"Fe": 0.065, "Pt": 0.091, "Cu": -0.001}}}, "ground_state": {"method": "r²SCAN", "program": "dft", "energy_above_hull_meV_per_atom": 27, "magnetic_order": "ferromagnetic"}, "notes_on_the_results": {"notes": ["Spin–orbit coupling is added to the collinear state by second variation. In r²SCAN the spin moments within atomic spheres are Fe 3.10, Pt 0.36, Cu 0.13 μB. The magnetic atoms are taken to be those of Fe.", "The easy axis is c. Spins at right angles to it, along a, cost 0.86 meV per magnetic atom more, so K = 5.36 MJ/m³, to within about 0.19 from the k-points and how they are summed.", "In meV per magnetic atom, the energy along a less that along c is made of +0.92 from spin–orbit coupling in second variation with smearing, +0.00 from removing the smearing and −0.06 from the dipolar fields between the atoms (without a sample's shape). Half the change in each element's spin–orbit energy is Fe −0.05, Pt +0.91, Cu +0.02. That splits what two elements cause together equally between them, and would add up to the first part if second order were exact.", "Orbital moments are means over a site's atoms, projected on orthogonalised (Löwdin) atomic orbitals, in second variation, and positive where parallel to the atom's spin.", "The dipolar part is summed over the spin density of the run without spin–orbit coupling. It leaves out each atom's field on itself, taking an atom to be all the points that lie nearest to it.", "In its projected form, r²SCAN sees the spin density only along the direction that is being tested, so a tilt of the spins away from that direction has no exchange field. Symmetry lets the spins cant when they lie along some of these directions. The projected form leaves out the energy of that canting, which can exceed the whole anisotropy, and reverse its sign.", "The finest k-mesh has 18,522 points. The directions' energies are summed on it by tetrahedra, which have no smearing but converge more slowly with the k-mesh. The density, the spin and orbital moments and the elements' shares have a Gaussian smearing of 0.1 eV. The PAW data and the cutoff, of 627 eV, are the defaults of the DFT code."]}, "run_times": {"this_property": ["r²SCAN single point (4 atoms, 686 k-points, spin-polarised): 11 s on 4 vCPUs (Intel Xeon).", "NumPy and SciPy, dipolar sum over the spin density: 1 s on 4 vCPUs (Intel Xeon).", "r²SCAN single point with force-theorem magnetic anisotropy, continued from the converged state, 2 runs (4 atoms, 686 k-points, spin-polarised): 82 s (5,488-point k-mesh for the non-self-consistent bands) and 2.5 min (18,522-point k-mesh for the non-self-consistent bands) on 4 vCPUs (Intel Xeon).", "Together these used 16 vCPU-minutes."]}}